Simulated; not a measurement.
{"formula": "BaNi3V2O8(OH)2", "space_group": "R-3m", "property": "magnetic ordering temperature, exchange couplings and magnons", "method": {"name": "r²SCAN+U (U = 2.4 eV on Ni and 1 eV on V) fit to collinear orders' energies, with a classical Monte Carlo", "program": "The DFT code and UppASD 6.0.2", "known_error": "On oxides and fluorides with a U it was mostly too low, and came within a quarter of the measured ordering temperature for 7 of 9 in our first test but only 1 of 11 in a second, where it gave 0.1 to 2 times the measured one, and it was far too high for a ferromagnetic iodide."}, "notes": ["These values belong to the calculated collinear order, which may well not be the real one, and another order would have others.", "The couplings are from the energies of collinear orders, with the relaxed crystal held. 11 runs were made, in cells of up to 36 atoms. The k-meshes have 24 to 48 points.", "The model leaves out anisotropy, which can hold a collinear order against a small gain.", "The Curie–Weiss temperature is much rougher than an ordering temperature, and can have the wrong sign where couplings compete.", "A coupling's neighbours are the number of such pairs that an atom of its first site has, on average.", "With the same couplings, quantum spins S would have mean-field and Curie–Weiss temperatures (S + 1)/S times as large as these classical ones.", "With a U the couplings and magnons may still be too strong. Classical spins order too low, which can hide that in the temperature.", "The remaining notes are on the crystal's structure and ground state.", "In our tests on oxides of divalent Mn or Ni, the gap in r²SCAN with a U was mostly too narrow, by up to 1.8 eV.", "r²SCAN+U can choose the wrong magnetic order, or give one to a crystal that really has none."], "caution": "Some of these results are doubtful; see the notes after them.", "values": {"neel_temperature_K": null, "mean_field_temperature_K": null, "curie_weiss_temperature_K": -4.4, "model_keeps_the_order": false, "magnon_bandwidth_meV": null, "mean_spins_with_what_they_induce_μB": {"Ni": 2.0}, "chief_couplings": [{"pair": "Ni–Ni", "distance_Å": 2.93, "neighbours": 4, "spins": "67% opposed", "J_meV": -0.23}, {"pair": "Ni–Ni", "distance_Å": 5.08, "neighbours": 4, "spins": "33% opposed", "J_meV": 0.23}, {"pair": "Ni–Ni", "distance_Å": 5.87, "neighbours": 4, "spins": "67% opposed", "J_meV": -0.44}, {"pair": "Ni–Ni", "distance_Å": 5.87, "neighbours": 2, "spins": "67% opposed", "J_meV": 0.29}, {"pair": "Ni–Ni", "distance_Å": 7.2, "neighbours": 4, "spins": "33% opposed", "J_meV": 0.01}]}, "structure": {"cell": {"a": 5.868, "c": 20.981}, "sites": [["Ba", "3a", 0, 0, 0], ["Ni", "9d", 0.5, 0, 0.5], ["V", "6c", 0, 0, 0.4153], ["O", "6c", 0, 0, 0.2123], ["O", "6c", 0, 0, 0.336], ["O", "18h", 0.1632, 0.8368, 0.5593], ["H", "6c", 0, 0, 0.2592]], "relaxed_in": "r²SCAN+U (U = 2.4 eV on Ni and 1 eV on V)", "starting_structure": "a calculated one from the Materials Project"}, "ground_state": {"method": "r²SCAN+U", "program": "dft", "energy_above_hull_meV_per_atom": 0, "magnetic_order": "antiferromagnetic"}, "notes_on_the_results": {"notes": ["Some of its fitted couplings may be false, so none of these values can be relied on.", "They are fitted to E = −Σ J e·e over pairs of unit vectors, so a positive J favours parallel spins. There are 5 couplings, out to 7.2 Å, which take in those of longer bonds. The fit misses the energies by 0.00 meV per spin, where those energies span 1.2 meV per spin.", "All of one atom's couplings add up to: Ni +1.02 meV. In such a sum each counts as positive where it favours this order. In the model, parallel spins lie 1.1 meV per spin above this order, with the structure held.", "Cooled in UppASD, the model ends in a spiral or canted state, 0.65 meV per spin below this order. That gain is 55.8% of the cooled state's energy. In that state the Ni–Ni pairs at 5.87 Å that are opposed in this order have a mean cosine of −0.33, and the Ni–Ni pairs at 5.87 Å that are parallel in this order have a mean cosine of −0.33.", "In a classical Monte Carlo (UppASD) the cooled state orders at 3.8 K, against 9.0 K in mean field. Since that state isn't the collinear order that was calculated, neither of its temperatures is given as a value. In one direction its order has next to no stiffness, since its layers or chains are hardly coupled or since couplings cancel, and a lone layer or chain of such spins never quite orders. So the Monte Carlo's figure is only an estimate: the temperature at which the order spreads across the finite sample that was simulated, or across one of its layers. Whether and where the real crystal orders would depend on its anisotropy and on quantum fluctuations, which are left out.", "The fit has strong couplings of opposite signs at about 5.9 Å. They may stand in for a longer bond that it lacks, in which case its ordering temperature and magnons may be far off.", "The remaining notes are on the crystal's structure and ground state.", "The crystal's relaxation began in space group C2/m with 18 atoms in the primitive cell, and ended within 0.03 Å of the higher symmetry of space group R-3m."]}, "run_times": {"this_property": ["r²SCAN+U single point, 10 runs (spin-polarised): from 9 s (18 atoms, 48 k-points) to 25 s (36 atoms, 24 k-points) on 16 vCPUs (AMD EPYC), summing to 2.8 min.", "r²SCAN+U single point (18 atoms, 48 k-points, spin-polarised): 20 s on 4 vCPUs (AMD EPYC).", "UppASD, classical Heisenberg Monte Carlo temperature scan with the model's ground state (6 spins and 54 couplings per cell, supercells of some thousands of spins): 30 s on 16 vCPUs (Intel Xeon).", "Together these used 54 vCPU-minutes."]}}